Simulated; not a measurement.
{"formula": "Bi2O3", "space_group": "P2_1/c", "property": "a calculation that gave no result", "of": {"calculation": "a search for hops in a learned potential", "settings": {"ion": "Bi", "by": "interstitial"}}, "method": {"name": "a search for hops in a learned potential, for the crystal as relaxed in r²SCAN", "program": "UPET 0.3.1, and the DFT code"}, "notes": ["The remaining notes are on the crystal's structure and ground state.", "With spin–orbit coupling a gap in r²SCAN is usually too narrow, so it needn't be nearer the real one than the gap without."], "structure": {"cell": {"a": 5.869, "b": 8.224, "c": 7.514, "beta": 112.92}, "sites": [["Bi", "4e", 0.0239, 0.1822, 0.3624], ["Bi", "4e", 0.4588, 0.5418, 0.723], ["O", "4e", 0.2321, 0.5287, 0.991], ["O", "4e", 0.265, 0.5478, 0.373], ["O", "4e", 0.2771, 0.1964, 0.2086]], "relaxed_in": "r²SCAN", "starting_structure": "a measured one from the Crystallography Open Database"}, "ground_state": {"method": "r²SCAN", "program": "dft", "energy_above_hull_meV_per_atom": 0, "magnetic_order": "none"}, "notes_on_the_results": {"notes": ["No barrier is given for interstitial Bi, since the search in the learned potential failed to reach the saddle of a hop that may decide the barrier, and a second search, in PET-OMat, gave no sound path either. So DFT had no sound path to calculate. The search ran in the learned potential PET-MAD, in a supercell of 80 atoms that repeats every 11.1 Å, with the crystal's lattice held. The interstitial and its saddles were then relaxed again in a cell of 320 atoms (16.4 Å), whose energies are given. The potential has no notion of charge. The interstitial can rest in several forms. The lowest turned up only along one of the paths, and is at (0.04, 0.40, 0.47), with 2 O at 2.15 to 2.20 Å, 1 more O at 2.64 Å and 4 Bi at 2.94 to 3.38 Å (1 atom of O has moved 1.1 Å). Form A, which is 0.35 eV lower, is at (0.00, 0.00, 0.00), with 3 O at 2.29 to 2.36 Å, 1 more O at 2.70 Å and 6 Bi at 3.02 to 3.40 Å. Form B, which is 0.68 eV lower, is at (0.41, 0.74, 0.02), with 3 O at 2.21 to 2.49 Å and 7 Bi at 2.95 to 3.44 Å. Form C, which is 0.31 eV higher, is a pair of Bi atoms 2.92 Å apart that share one Bi1 site. Form D, which is 0.76 eV lower, is at (0.48, 0.20, 0.01), with 4 O at 2.18 to 2.44 Å, 1 more O at 2.79 Å and 5 Bi at 2.99 to 3.42 Å. Those heights are against the first, which is the lowest in the cell of 80 atoms, but not in a larger one. Energies are counted from the interstitial's lowest form. The interstitial's lowest hops are one from form D to form B, of 0.86 Å, with its saddle at 0.19 eV (0.58 in the smaller cell); one from form D to form B, in which 2 atoms move together, by 2.84 and 2.62 Å, at 0.42 eV (1.02 in the smaller cell); one from form D to form B, in which 2 atoms move together, by 2.93 and 2.32 Å, at 0.47 eV (0.93 in the smaller cell); one from form B to form B, in which 2 atoms move together, by 2.93 and 2.32 Å, at 0.48 eV (0.93 in the smaller cell); one from form B to form A, in which 2 atoms move together, by 2.65 and 2.32 Å, at 0.63 eV (1.23 in the smaller cell). Of 40 candidate hops, 13 were followed to a saddle. As the potential relaxes them, without DFT, the hops that it followed to a saddle cross the crystal along b at 0.42 eV, which fails a check and may be far off. That figure doesn't count as a value. Halfway along, and roughly relaxed by the potential in the smaller cell, 4 hops whose saddles weren't reached lie at 0.02 eV (though its saddle is probably over 0.51), 0.16 eV (though its saddle is probably over 0.51), 0.25 eV (though its saddle is probably over 0.39) and 0.54 eV. The search broke down there, so that is no result. Their bands had their highest images at 12.43 eV, 25.58 eV, 15.49 eV and 14.87 eV when given up, which is no result either. The search was then repeated with PET-OMat as the potential. As the potential relaxes them, without DFT, the hops that it followed to a saddle cross the crystal along c at 0.77 eV, which fails a check and may be far off. That figure doesn't count as a value. Halfway along, and roughly relaxed by the potential in the smaller cell, 3 hops whose saddles weren't reached lie at 0.42 eV, 0.45 eV and 0.48 eV. The search broke down there, so that is no result. One of their bands had its highest image at 18.39 eV when given up, which is no result either. Every barrier, place, length and energy here, but the perfect crystal's, comes from structures that the learned potential relaxed and DFT didn't. Fixed settings of the search for hops, unless a run says otherwise: BFGS relaxes the defect's forms to 0.015 eV/Å or for 150 steps, whichever comes first. A band starts with 5 to 9 images between its ends, and has springs of 1 eV/Å² and the improved tangent. FIRE moves it to 0.3 eV/Å or for 25 steps, and then, with its top image climbing and looser limits for the others, to 0.04 eV/Å or for 80 steps. A band that passes a resting place is split there. A top image that hasn't settled is then moved on its own, by BFGS. A hop is given up if its ends relax to other places, if over 0.12 eV/Å is left on its top image, or if an atom jumps over 2.2 Å between images. In a larger cell BFGS relaxes each form and saddle to 0.01 eV/Å or for 110 steps, with a saddle kept from moving along its band. Any band still running 120 minutes into the search is stopped, and so is any relaxation at 180 minutes. Within one search, any second potential only recalculates the energies, with no atom moved, and its figures aren't given here.", "The remaining notes are on the crystal's structure and ground state.", "Without spin–orbit coupling, a wide gap in r²SCAN of an oxide of Bi is typically within about 10% of the measured edge of absorption."]}, "run_times": {"this_calculation": ["The learned potential PET-MAD, relaxations and nudged elastic bands for an interstitial's hops (81 atoms, at least 13 paths, minima and saddles relaxed again with 321 atoms): 68 min on 16 vCPUs (AMD EPYC).", "The learned potential PET-OMat, relaxations and nudged elastic bands for an interstitial's hops (81 atoms, at least 12 paths, minima and saddles relaxed again with 321 atoms): 45 min on 16 vCPUs (Intel Xeon).", "Together these used 30 vCPU-hours."]}}